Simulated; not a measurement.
{"formula": "La4PdGe3", "space_group": "Pmm2", "property": "Bader charges", "method": {"name": "r²SCAN, with Bader's analysis of the density", "program": "our DFT code", "known_error": "In our tests on over 100 crystals, our DFT code's and VASP's mean charges of an element differed by 0.01 e in the median, and by about 0.3 e at most, in perchlorates, where our DFT code's match a calculation with all the electrons."}, "notes": ["Sites are numbered by element in the order of the structure's list, and are given only where an element's atoms differ by 0.05 e or more.", "A Bader charge is not an oxidation state: in a salt it's usually smaller, and in an alloy it also counts how the atoms share the space.", "Our own script averages the atoms' charges, and gives any maximum of the density on a bond between two like atoms of a non-metal or metalloid to those atoms.", "Electrons between the atoms, as in an electride, count as an atom's unless the density has a maximum there."], "caution": "The crystal's structure or ground state is in some doubt; see the notes after the results.", "structure": {"cell": {"a": 4.265, "b": 4.414, "c": 11.474}, "sites": [["La", "1a", 0, 0, 0], ["La", "1b", 0, 0.5, 0.4974], ["La", "1c", 0.5, 0, 0.7177], ["La", "1d", 0.5, 0.5, 0.2272], ["Pd", "1a", 0, 0, 0.2834], ["Ge", "1b", 0, 0.5, 0.7842], ["Ge", "1c", 0.5, 0, 0.4352], ["Ge", "1d", 0.5, 0.5, 0.9341]], "relaxed_in": "r²SCAN", "starting_structure": "a calculated one from the Alexandria database"}, "values": {"mean_charges_e": {"La": 1.32, "Pd": -1.38, "Ge": -1.31}, "charges_of_unlike_sites_e": {"La1": 1.33, "La2": 1.33, "La3": 1.29, "La4": 1.35, "Ge1": -1.25, "Ge2": -1.42, "Ge3": -1.25}, "mean_basin_volumes_Å3": {"La": 25.2, "Pd": 28.9, "Ge": 28.8}}, "ground_state": {"method": "r²SCAN", "program": "our DFT code", "energy_above_hull_meV_per_atom": 94, "magnetic_order": "ferromagnetic", "kind_of_order_is_decided_in_this_method": false}, "notes_on_the_results": {"notes": ["The remaining notes are on the crystal's structure and ground state.", "The magnetic order is undecided, since the lowest states are too close to rank with confidence. DFT often gives a metal weak moments that the real one lacks, so this one's may not be real."]}, "run_times": {"this_property": ["Our DFT code, r²SCAN single point with Bader charges (32 atoms, 120 k-points, spin-polarised): 8.1 min on 16 vCPUs (AMD EPYC)."]}}